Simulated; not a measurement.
{"formula": "Lu3Ir3Ga8", "space_group": "Immm", "property": "orbital make-up of the electronic states", "method": {"name": "r²SCAN, with Löwdin's projections of the states", "program": "our DFT code", "known_error": "In our tests on 61 crystals, our DFT code and VASP agreed within 0.05 eV on a centre and 1 point on a share nine times in ten, but another choice of orbitals often changes a share by 10 to 60% of itself, and typically moves a centre by 0.1 eV, or by 0.3 for an early metal's d and 0.7 for a metal's p."}, "notes": ["Our DFT code projects the states on free atoms' orbitals, made orthogonal by Löwdin's method, and our own script averages over energy, so counts and shares are approximate.", "A shell's centre is the mean energy of the middle 80% of its filled states, over all its element's atoms, and its marks are the means around their 10% and 90% points. Its count includes its share of the bonds, so a formally empty shell has one too.", "Energies are from the Fermi level, and states are counted down to −12 eV, or −17 for Lu 5d, Ga 4s and Ga 4p. A shell may have gaps between its marks, so its centre is a mean and needn't be a level. Weight in a distant band can pull a mark far out, and the centre too.", "Densities of states are of both spins, and are converged to about 5%, except beside narrow peaks and in dips. Those at the Fermi level are averaged over about 0.1 eV, so beside a steep edge they take in its tail.", "The rest of the states lies in shells that aren't named, such as most elements' outer s, or in no orbital, as between the atoms. Most metals' empty p shells aren't projected on, so their neighbours' counts and shares take in part of that weight.", "The d shell of Lu is wide enough to take in part of the neighbours' states, so its weight in the filled states and at the Fermi level can be too high.", "r²SCAN puts Lu's filled 4f levels too high, so their centre is too shallow.", "These states are calculated without spin–orbit coupling, which would split Ir 5d and Lu 4f."], "values": {"filled_shells": {"Lu 5d": {"electrons_per_atom": 2.1, "centre_eV": -3.04, "lower_mark_eV": -7.8, "upper_mark_eV": -0.5}, "Lu 4f": {"electrons_per_atom": 14.0, "centre_eV": -5.04, "lower_mark_eV": -5.4, "upper_mark_eV": -4.8}, "Ir 5d": {"electrons_per_atom": 8.0, "centre_eV": -3.01, "lower_mark_eV": -5.3, "upper_mark_eV": -1.2}, "Ga 4s": {"electrons_per_atom": 1.0, "centre_eV": -7.22, "lower_mark_eV": -10.2, "upper_mark_eV": -2.5}, "Ga 4p": {"electrons_per_atom": 2.2, "centre_eV": -3.73, "lower_mark_eV": -8.3, "upper_mark_eV": -0.7}}, "states_at_the_fermi_level_per_eV_per_atom": 0.41, "mean_states_per_eV_per_atom_in_ranges_from_the_fermi_level": {"−1.5 to 0 eV": 0.48, "−0.3 to 0 eV": 0.43, "0 to 0.3 eV": 0.33, "0 to 1.5 eV": 0.27}, "shares_at_the_fermi_level_percent": {"Ga 4p": 39, "Lu 5d": 26, "Ir 5d": 25, "Ga 4s": 4, "the rest": 6}, "states_at_the_fermi_level_per_eV_per_atom_of_its_element": {"Lu 5d": 0.5, "Lu 4f": 0.003, "Ir 5d": 0.47, "Ga 4s": 0.03, "Ga 4p": 0.28}}, "structure": {"cell": {"a": 4.122, "b": 9.687, "c": 12.214}, "sites": [["Lu", "2a", 0, 0, 0], ["Lu", "4i", 0, 0, 0.3328], ["Ir", "2d", 0.5, 0, 0.5], ["Ir", "4h", 0, 0.2236, 0.5], ["Ga", "8l", 0, 0.2848, 0.1241], ["Ga", "8l", 0, 0.3715, 0.3287]], "relaxed_in": "r²SCAN", "starting_structure": "a calculated one from the Materials Project"}, "ground_state": {"method": "r²SCAN", "program": "our DFT code", "energy_above_hull_meV_per_atom": 73, "magnetic_order": "none"}, "notes_on_the_results": {"notes": ["Within 1.5 eV of the Fermi level the density of states, per eV and atom and averaged over about 0.1 eV, is highest (0.71) at the lower end of that range. Within 1.5 eV of the Fermi level it is lowest (0.15) at the upper end of that range."]}, "run_times": {"this_property": ["Our DFT code, r²SCAN single point with density of states (14 atoms, 9×9×9 k-mesh, 17×17×17 k-mesh for the density of states): 3.3 min on 16 vCPUs (AMD EPYC)."]}}